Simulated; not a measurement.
{"formula": "La2YAuTe5", "space_group": "Cmc2_1", "property": "band gap", "method": {"name": "HSE06, without phonons or spin–orbit coupling, but for the values that name the coupling", "program": "dft", "known_error": "In our tests on 27 semiconductors to which it gave under 1 eV, HSE06 missed the measured gap by 0.2 eV on average."}, "notes": ["The change that spin–orbit coupling makes to the gap is from HSE06 made self-consistent with it.", "In our tests on 16 gaps under 4 eV, HSE06 with the coupling was 0.2 eV narrower than measured on average, and it can be 1 eV narrower in an ionic crystal.", "The remaining notes are on the crystal's structure and ground state.", "The ground state's band edges weren't searched for again with spin–orbit coupling, so its gap with that may be too wide. The ground state's two gaps alone don't show whether spin–orbit coupling has inverted the bands."], "caution": "Some of these results are doubtful; see the notes after them.", "structure": {"cell": {"a": 4.397, "b": 19.082, "c": 13.211}, "sites": [["La", "4a", 0, 0.1141, 0], ["La", "4a", 0, 0.1225, 0.378], ["Y", "4a", 0, 0.1889, 0.6788], ["Au", "4a", 0, 0.4278, 0.2328], ["Te", "4a", 0, 0.0386, 0.6217], ["Te", "4a", 0, 0.2904, 0.0184], ["Te", "4a", 0, 0.3043, 0.3454], ["Te", "4a", 0, 0.3533, 0.687], ["Te", "4a", 0, 0.4996, 0.9134]], "relaxed_in": "r²SCAN+rVV10", "starting_structure": "a calculated one from the Alexandria database"}, "values": {"band_gap_eV": 0.46, "gap_type": "direct", "valence_top_at": "Γ", "conduction_bottom_at": "Γ", "least_direct_gap_eV": 0.46, "band_gap_with_spin_orbit_eV": 0.4, "least_direct_gap_with_spin_orbit_eV": 0.4}, "ground_state": {"method": "r²SCAN+rVV10", "program": "dft", "energy_above_hull_meV_per_atom": 30, "band_gap_eV": 0.18, "band_gap_with_spin_orbit_eV": 0.15, "magnetic_order": "none"}, "notes_on_the_results": {"notes": ["In so narrow a gap the coupling may have inverted the bands, which this calculation doesn't check."]}, "run_times": {"this_property": ["HSE06 single point with band energies, 4 runs (18 atoms): from 37 s (20 k-points, bands at 2 k-points) to 56 s (24 k-points, bands at 4 k-points) on 32 vCPUs (AMD EPYC), summing to 3.2 min.", "HSE06 single point with band energies, 2 runs (18 atoms, 10 k-points): 41 s (bands at 2 k-points) and 51 s (bands at 4 k-points) on 16 vCPUs (AMD EPYC).", "HSE06+SOC single point (18 atoms, 20 k-points): 3.7 min on 32 vCPUs (AMD EPYC).", "HSE06+SOC single point with band energies, 2 runs (18 atoms, 20 k-points, bands at 5 k-points): 7.7 to 8.1 min each on 32 vCPUs (AMD EPYC).", "Together these used 12 vCPU-hours."]}}